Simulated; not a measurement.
{"property": "core-level binding energies and their shifts (XPS)", "surface": "Ir(111), with a quarter layer of O in fcc hollows (2×2)", "species": "What this step leaves on the surface.", "step": "Dissociative adsorption, on Ir(111), with a quarter layer of O in fcc hollows (2×2): Ru(EtCp)₂ dissociates at a C–H bond of an ethyl's CH₃", "equation": "Ru(EtCp)₂ → C₁₄H₁₇Ru* + H*", "notation": "A star marks what is bound to the surface. EtCp is ethylcyclopentadienyl.", "molecules": ["Ru(EtCp)₂, bis(ethylcyclopentadienyl)ruthenium"], "structure_from": "r²SCAN+rVV10 in our DFT code relaxed it, after a search with a learned potential. In that functional the step's energy is -1.11 eV, where a negative one is downhill. That doesn't show that the step occurs, and the product may have lower forms.", "series": ["Core levels after a step on several surfaces: Ru(EtCp)₂ dissociates at a C–H bond of an ethyl's CH₃, changing the surface"], "slab": "The slab was cut from the bulk crystal, with 4 atomic layers. The lowest 2 are held at the bulk's places. Here its cell has 64 Ir, 4 O, Ru, 14 C and 18 H in all, on 1.02 nm², which makes 0.98 of the added species per nm².", "definition": "A binding energy is the energy that takes one electron out of that atom's core shell, with the other electrons relaxed and the nuclei held, as in the main line of an X-ray photoelectron spectrum (XPS). It counts from the Fermi level. For a shift from a gas, the clean face's work function is added. A shift is this line less the other, so that a positive one is a higher binding energy. Its initial-state part is the change in the depth of the shell's Kohn–Sham level without a hole, and its final-state part is the rest, which is negative where the hole is better screened. Satellites, multiplets and vibrations are left out.", "method": "Plane-wave PAW DFT in VASP 6.6.1, in r²SCAN, RPBE and PBEsol, all on that one structure, with a cutoff of 450 eV, real-space projectors, Gaussian smearing of 0.15 eV, a shifted 3×3 mesh, and the Coulomb kernel cut off across the vacuum. The PAW files are Ir, O, Ru, C and H. Each energy is the difference of two self-consistent total energies, with and without the hole (ΔSCF). The hole is spherical and has no spin, and the rest of the core is frozen. The runs have no spin. The electron goes to the Fermi level. Our own classical correction, for a charge and its mirror image with the calculated dipole, takes out the repulsion of the hole's periodic images. Charges are Bader's, from critic2, and count the hole's own. They're only a rough guide to a shift, since a hole makes its atom's basin swell, and the border between two atoms of one element moves easily. So a species' gain of Bader electrons overstates what the hole draws from the slab, most of all where its atom is bonded to the surface. A bond here is a distance within about 0.4 Å of the sum of two covalent radii.", "scale": "The calculation gives only differences, so each functional is made to match one measured line of each element, which no shift depends on: Ru 3d5/2 at 280 eV from the Fermi level in ruthenium (as given by the X-Ray Data Booklet); C 1s at 290.84 eV in CH4 gas (as given by Wang and Chong, 2025); Ir 4f7/2 at 60.8 eV from the Fermi level in iridium (as given by the X-Ray Data Booklet); O 1s at 539.9 eV in H2O gas (as given by Ozaki et al., 2016).", "known_errors": "Our lab check was on faces of metals, clean and with atoms or small molecules. r²SCAN missed 19 measured shifts of the substrate's own top atoms by 0.07 eV on average, or 20% of their mean size (RPBE by 0.06 eV and PBEsol by 0.06 eV), and by 0.1 at most, and had the right sign in 15 of the 15 of 0.2 eV or more. It missed 34 binding energies by 0.20 eV on average, or 0.05% (RPBE by 0.26 eV and PBEsol by 0.27 eV), and by 0.7 at most. In a change of those from one species or surface to another it missed by 0.29 eV, or 23% of the changes' mean size. That met our own marks. It had no case like this one, with such a species on this sort of substrate, so these values' errors may be larger. A transition metal's own line in a compound is less sure: r²SCAN missed 6 measured shifts of Ti, Cr, Fe and Co between gases by 0.45 eV on average, or 18% (HSE06 by 0.30 eV). The scale of Ru is set in a metallic crystal, and carries over to other materials less well. On such scales r²SCAN's binding energies of gases were off from measurements by -0.1 to +0.1 eV for Sn, -1.2 to -0.3 eV for Ti, -1.1 to -0.3 eV for Cr, +0.3 to +0.4 eV for Fe and +0.2 to +0.9 eV for Co (at most 0.3%), and no other element was tested. A distance between such a line and another element's has that error too, and shifts between like compounds should be surer. On the molecules by which we chose the PAW files, r²SCAN's shifts differed on average from those of all-electron PySCF, whose whole core relaxes, by 0.34 eV for Ru (5%; 3 molecules; 0.07 eV in the final-state part alone), 0.05 eV for C (1%; 10 molecules; 0.03 eV in the final-state part alone) and 0.03 eV for O (2%; 8 molecules; 0.05 eV in the final-state part alone). No all-electron calculation has tested the frozen core of Ir. In tests on Al, Cu or Ru, a line moved by 0.02 eV on average and 0.07 at most with the holes twice as far apart, at the same coverage (6 holes, in PBEsol); by 0.01 eV on average and 0.02 at most with a finer k-mesh (6 holes, in PBEsol); by 0.04 eV on average and 0.14 at most with a cutoff of 600 eV and exact projectors (6 holes, in r²SCAN). At the top of a tall species the holes' distance moved one by 0.11 eV. No thicker slab of a metal was tested. No shift of a surface species from a free molecule was checked against measurements, and such a one also has the error of the face's vacuum level. The lines are for this coverage, and include the field of the species in the other cells. In three PBEsol tests outside metals, a quarter of the coverage moved a line by 0.14 to 0.37 eV, or 14 to 27% of the species' change to the vacuum level. A line also depends on its structure: bonds 0.02 Å shorter moved one molecule's Hf 4f by 0.22 eV.", "substrate": {"about": "Its own lines are of a hole in a supercell of 64 atoms of the bulk crystal, at the slab's calculated lattice. The scales' crystals have lattices of their own, so even a pure metal's line can differ a little from the one that sets its scale.", "binding_energy_eV": {"Ir 4f7/2": {"r²SCAN": 60.81, "RPBE": 60.81, "PBEsol": 60.81}}, "clean_face's_work_function_eV": {"r²SCAN": 5.71, "RPBE": 5.47, "PBEsol": 5.73}, "work_function_with_the_species_in_r²SCAN_eV": 4.49}, "lines": [{"line": "Ru 3d5/2", "atom": "Ru1", "which_is": "Ru in C14H17Ru, bonded to 10 C", "atoms_like_it_with_itself": 1, "bond_lengths_ang": {"C": "2.17 to 2.22"}, "height_over_the_clean_face's_outermost_heavy_atom_ang": 3.7, "binding_energy_eV": {"r²SCAN": 279.8, "RPBE": 279.86, "PBEsol": 279.83}, "shifts": [{"from": "free Ru(EtCp)2's Ru bonded to 10 C", "eV": {"r²SCAN": 0.03, "RPBE": -0.03, "PBEsol": 0.14}, "initial-state_part_in_r²SCAN_eV": 1.42, "final-state_part_in_r²SCAN_eV": -1.39}], "in_r²SCAN": {"bader_charge_without_and_with_the_hole_e": [0.61, 0.38], "species'_gain_of_bader_electrons_with_the_hole": 0.5, "correction_for_the_hole's_images_already_included_eV": -0.21}}, {"line": "C 1s", "atom": "C2", "which_is": "C in C14H17Ru, bonded to 2 H and C, and to Ir of the surface", "atoms_like_it_with_itself": 1, "bond_lengths_ang": {"H": [1.09, 1.09], "C": [1.53], "surface Ir": [2.11]}, "height_over_the_clean_face's_outermost_heavy_atom_ang": 1.0, "binding_energy_eV": {"r²SCAN": 282.73, "RPBE": 282.85, "PBEsol": 282.95}, "shifts": [{"from": "free Ru(EtCp)2's C bonded to 3 H and C", "eV": {"r²SCAN": -1.83, "RPBE": -1.9, "PBEsol": -1.6}, "initial-state_part_in_r²SCAN_eV": 1.45, "final-state_part_in_r²SCAN_eV": -3.28}], "in_r²SCAN": {"bader_charge_without_and_with_the_hole_e": [-0.17, -1.05], "species'_gain_of_bader_electrons_with_the_hole": 0.77, "correction_for_the_hole's_images_already_included_eV": -0.01}}, {"line": "C 1s", "atom": "C3", "which_is": "C in C14H17Ru, bonded to H, 2 C and Ru", "atoms_like_it_with_itself": 8, "bond_lengths_ang": {"H": [1.08], "C": [1.43, 1.43], "Ru": [2.18]}, "height_over_the_clean_face's_outermost_heavy_atom_ang": 4.1, "doubt": "With a hole in every cell the work function is under 2 eV, so the species probably draws too many electrons. In one such test, putting the holes twice as far apart cut those by 30%, and the line by 0.11 eV. The hole draws much of an electron from the slab, although it lies over 4 Å above the surface. That state may be weak in a spectrum, whose main line would then lie higher.", "binding_energy_eV": {"r²SCAN": 284.07, "RPBE": 284.19, "PBEsol": 284.3}, "shifts": [{"from": "free Ru(EtCp)2's C bonded to H, 2 C and Ru (the mean of 4 such atoms, at 289.77 eV in r²SCAN)", "eV": {"r²SCAN": 0.01, "RPBE": -0.04, "PBEsol": 0.13}, "initial-state_part_in_r²SCAN_eV": 1.29, "final-state_part_in_r²SCAN_eV": -1.28}], "in_r²SCAN": {"bader_charge_without_and_with_the_hole_e": [-0.13, -1.25], "species'_gain_of_bader_electrons_with_the_hole": 0.45, "range_of_the_like_atoms'_initial-state_shifts_from_this_one_eV": [-0.12, 0.08], "correction_for_the_hole's_images_already_included_eV": -0.3}}, {"line": "C 1s", "atom": "C4", "which_is": "C in C14H17Ru, bonded to 3 C and Ru", "atoms_like_it_with_itself": 2, "bond_lengths_ang": {"C": [1.43, 1.43, 1.5], "Ru": [2.22]}, "height_over_the_clean_face's_outermost_heavy_atom_ang": 3.0, "binding_energy_eV": {"r²SCAN": 283.98, "RPBE": 284.08, "PBEsol": 284.25}, "shifts": [{"from": "free Ru(EtCp)2's C bonded to 3 C and Ru", "eV": {"r²SCAN": -0.26, "RPBE": -0.33, "PBEsol": -0.14}, "initial-state_part_in_r²SCAN_eV": 1.27, "final-state_part_in_r²SCAN_eV": -1.53}], "in_r²SCAN": {"bader_charge_without_and_with_the_hole_e": [-0.13, -1.18], "species'_gain_of_bader_electrons_with_the_hole": 0.47, "correction_for_the_hole's_images_already_included_eV": -0.21}}, {"line": "C 1s", "atom": "C5", "which_is": "C in C14H17Ru, bonded to 2 H and 2 C", "atoms_like_it_with_itself": 2, "bond_lengths_ang": {"H": [1.1, 1.11], "C": [1.5, 1.53]}, "height_over_the_clean_face's_outermost_heavy_atom_ang": 1.6, "binding_energy_eV": {"r²SCAN": 283.59, "RPBE": 283.66, "PBEsol": 283.7}, "shifts": [{"from": "free Ru(EtCp)2's C bonded to 2 H and 2 C", "eV": {"r²SCAN": -1.13, "RPBE": -1.23, "PBEsol": -1.04}, "initial-state_part_in_r²SCAN_eV": 1.15, "final-state_part_in_r²SCAN_eV": -2.28}], "in_r²SCAN": {"bader_charge_without_and_with_the_hole_e": [0.08, -1.08], "species'_gain_of_bader_electrons_with_the_hole": 0.51, "range_of_the_like_atoms'_initial-state_shifts_from_this_one_eV": [0.0, 0.19], "correction_for_the_hole's_images_already_included_eV": -0.04}}, {"line": "C 1s", "atom": "C6", "which_is": "C in C14H17Ru, bonded to 3 H and C", "atoms_like_it_with_itself": 1, "bond_lengths_ang": {"H": [1.09, 1.09, 1.09], "C": [1.52]}, "height_over_the_clean_face's_outermost_heavy_atom_ang": 2.8, "binding_energy_eV": {"r²SCAN": 284.18, "RPBE": 284.29, "PBEsol": 284.25}, "shifts": [{"from": "free Ru(EtCp)2's C bonded to 3 H and C", "eV": {"r²SCAN": -0.39, "RPBE": -0.46, "PBEsol": -0.31}, "initial-state_part_in_r²SCAN_eV": 1.08, "final-state_part_in_r²SCAN_eV": -1.47}], "in_r²SCAN": {"bader_charge_without_and_with_the_hole_e": [-0.04, -1.1], "species'_gain_of_bader_electrons_with_the_hole": 0.35, "correction_for_the_hole's_images_already_included_eV": -0.15}}, {"line": "Ir 4f7/2", "atom": "Ir7", "which_is": "surface Ir bonded to 9 Ir, and to C of the species", "atoms_like_it_with_itself": 1, "bond_lengths_ang": {"Ir": "2.69 to 2.79", "species C": [2.11]}, "height_over_the_clean_face's_outermost_heavy_atom_ang": -1.1, "binding_energy_eV": {"r²SCAN": 60.34, "RPBE": 60.36, "PBEsol": 60.39}, "shifts": [{"from": "the substrate's own line", "eV": {"r²SCAN": -0.46, "RPBE": -0.45, "PBEsol": -0.41}, "initial-state_part_in_r²SCAN_eV": -0.57, "final-state_part_in_r²SCAN_eV": 0.11}], "in_r²SCAN": {"bader_charge_without_and_with_the_hole_e": [0.08, -0.1], "correction_for_the_hole's_images_already_included_eV": 0.0}}, {"line": "O 1s", "atom": "O8", "which_is": "surface O bonded to H and 2 Ir", "atoms_like_it_with_itself": 1, "bond_lengths_ang": {"H": [0.97], "Ir": [2.14, 2.15]}, "height_over_the_clean_face's_outermost_heavy_atom_ang": 0.4, "binding_energy_eV": {"r²SCAN": 530.57, "RPBE": 530.63, "PBEsol": 530.79}, "in_r²SCAN": {"bader_charge_without_and_with_the_hole_e": [-1.06, -0.78], "correction_for_the_hole's_images_already_included_eV": 0.0}}], "agreement_of_the_functionals": {"shifts_whose_sign_they_agree_on": 5, "shifts_whose_sign_they_disagree_on": 0, "other_shifts_within_0.1_eV_of_zero_in_one_or_more": 2, "their_mean_span": "0.17 eV, or 30% of the shifts' mean size"}, "clean_face's_top_atoms'_binding_energies_in_r²SCAN_eV": ["O bonded to 3 Ir, 0.0 Å deep: 530.22", "Ir bonded to O and 9 Ir, 1.2 Å deep: 60.71", "Ir bonded to 9 Ir, 1.3 Å deep: 60.08", "Ir bonded to 12 Ir, 3.4 Å deep: 60.88"], "structure": {"about": "In Å, with z along the outward normal. The atoms with lines are numbered, and the rest of the species and the slab's nearest atoms follow.", "cell_ang": [[10.844, 0.0, 0.0], [-5.422, 9.391, 0.0], [0.0, 0.0, 25.0]], "atoms": ["Ru1 0.00 0.00 0.00", "C2 -1.39 2.05 -2.74", "C3 -1.67 1.34 0.40", "C4 -2.01 0.58 -0.76", "C5 -2.41 1.11 -2.10", "C6 0.85 -3.55 -0.95", "Ir7 -1.40 2.13 -4.85", "O8 -0.87 -1.23 -3.28", "C -2.02 -0.80 -0.37", "C -1.71 -0.88 1.02", "C -1.50 0.45 1.50", "H -1.58 2.42 0.44", "H -2.59 0.23 -2.74", "H -3.38 1.61 -2.02", "H -0.38 1.73 -2.46", "H -1.52 3.08 -2.39", "H -2.27 -1.62 -1.03", "H -1.66 -1.79 1.61", "H -1.25 0.72 2.51", "C 1.85 -0.96 0.62", "C 1.72 -1.16 -0.79", "C 1.77 -2.47 -1.50", "C 1.70 0.14 -1.39", "C 1.83 1.13 -0.37", "C 1.93 0.45 0.88", "H 1.91 -1.74 1.37", "H 1.56 -2.31 -2.58", "H 2.81 -2.83 -1.50", "H 1.08 -3.76 0.10", "H 0.97 -4.48 -1.52", "H -0.19 -3.24 -1.00", "H 1.63 0.34 -2.46", "H 1.85 2.20 -0.53", "H 2.04 0.91 1.85", "H -0.20 -1.58 -2.67", "Ir 0.00 -0.21 -4.94", "Ir -1.36 -2.53 -4.92", "Ir -2.82 -0.15 -5.02", "Ir 1.34 -2.53 -5.00", "O -4.08 3.74 -3.65", "Ir 2.66 -0.15 -4.92", "Ir 1.32 2.12 -4.91", "Ir -4.13 2.15 -4.93", "Ir -2.69 4.54 -4.90", "Ir -1.38 0.62 -7.14", "Ir -0.07 4.55 -4.90", "Ir -2.73 2.95 -7.14", "Ir -0.04 2.95 -7.14", "O 1.32 3.74 -3.66", "O -1.39 8.41 -3.66", "Ir -1.37 6.81 -4.90", "Ir -0.07 -4.86 -4.90"]}, "run_times": ["the ground state of a slab in VASP, in PBEsol and then RPBE and then r²SCAN (101 atoms): 5,685 s on 16 vCPUs (AMD EPYC).", "a core hole of a slab in VASP, in PBEsol and then RPBE and then r²SCAN, 8 runs (101 atoms): 1,859 to 4,549 s each on 16 vCPUs (AMD EPYC, Intel Xeon)."]}